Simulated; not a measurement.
{"formula": "Cs2NpSe4", "space_group": "I4/mmm", "property": "band gap", "method": {"name": "HSE06, without phonons or spin–orbit coupling", "program": "dft"}, "notes": ["HSE06 exaggerates a metal's splitting of the spins, and can make a half-metal of one that really has no such gap, or no moments.", "The calculation keeps the crystal's symmetry, so it could miss a gap that needs orbitals or charges to order, or atoms to pair.", "The remaining notes are on the crystal's structure and ground state.", "A partly filled 5f shell has several states in r²SCAN, and a calculation can end in one that is up to 0.1 eV per atom above the lowest, with another gap and another ranking of the magnetic orders.", "The ground state's moments on neptunium are the spins alone, without the orbital moments that spin–orbit coupling brings. The real moments on neptunium, and their order, may be quite different, or they may vanish.", "r²SCAN puts the filled 5f levels of neptunium too high and the empty ones too low, which can close a gap, and then makes its magnetic order unreliable.", "r²SCAN+rVV10 can give a metal moments that are too large, or that the real one lacks, and can choose the wrong order."], "caution": "Some of these results are doubtful; see the notes after them.", "structure": {"cell": {"a": 5.424, "c": 17.731}, "sites": [["Cs", "4e", 0, 0, 0.3531], ["Np", "2a", 0, 0, 0], ["Se", "4c", 0, 0.5, 0], ["Se", "4e", 0, 0, 0.1474]], "relaxed_in": "r²SCAN+rVV10", "starting_structure": "a calculated one from the Alexandria database"}, "values": {"band_gap_eV": 0.0, "gap_of_one_spin_eV": 2.76}, "ground_state": {"method": "r²SCAN+rVV10", "program": "dft", "energy_above_hull_meV_per_atom": 118, "band_gap_eV": 0.0, "band_gap_with_spin_orbit_eV": 0.0, "magnetic_order": "ferromagnetic", "kind_of_order_is_decided_in_this_method": false}, "notes_on_the_results": {"notes": ["It is a half-metal in HSE06: the minority spin has a gap of 2.76 eV, with the Fermi level about 0.4 eV above the gap's lower edge.", "In r²SCAN+rVV10 it is a half-metal too.", "The remaining notes are on the crystal's structure and ground state.", "The magnetic order is undecided, since the lowest states are too close to rank with confidence.", "Spin–orbit coupling takes the ground state's density of states at the Fermi level from 0.42 to 0.60 per eV per atom. So large a change may come from a sharp peak, and is then unreliable."], "on_the_method": {"known_error": "In our tests HSE06 and r²SCAN disagreed on which magnets are half-metals, as on Co₂MnSi and Co₂FeSi, and we have no test of one spin's gap against measurement."}}, "run_times": {"this_property": ["HSE06 single point with band energies (7 atoms, 75 k-points, bands at 8 k-points, spin-polarised): 13 min on 16 vCPUs (Intel Xeon).", "PBEsol+U single point, 3 runs (7 atoms, 9 k-points, spin-polarised): 8 to 33 s each on 4 vCPUs (Intel Xeon), summing to 53 s.", "PBEsol+U search for the lowest filling of the orbitals (7 atoms, 9 k-points, spin-polarised, light settings): 50 s on 4 vCPUs (Intel Xeon).", "HSE06 single point (7 atoms, 75 k-points, spin-polarised): 4.3 min on 16 vCPUs (Intel Xeon).", "Together these used 4.7 vCPU-hours."]}}